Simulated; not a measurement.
{"formula": "Ba3Zr2S7", "space_group": "P4_2/mnm", "property": "relaxed structure and ground state", "method": {"name": "PBEsol", "program": "VASP 6.6.1", "in_general": "The crystal is relaxed with density functional theory in VASP, a plane-wave PAW code, using PBEsol, a GGA functional, with spin. DFT starts from a learned potential's guess (PET-MAD or PET-OMat) where that lies near the starting structure, and from the starting structure too where the guess goes far. A few collinear magnetic orders are tried wherever a moment survives, and the relaxation keeps the starting symmetry unless such an order lowers it. All this is at 0 K, for perfectly ordered crystals, without zero-point energy, spin–orbit coupling, a Hubbard U or long-range dispersion forces. VASP gives the energies, forces and stresses, and our own optimiser moves the atoms and the cell, with the stress corrected for the finite cutoff."}, "values": {"volume_Å3_per_atom": 25.96, "density_g_per_cm3": 4.36, "formation_energy_eV_per_atom": -1.943, "band_gap_eV": 0.71, "least_direct_gap_eV": 0.82, "magnetic_order": "none"}, "structure": {"cell": {"a": 7.055, "c": 25.04}, "sites": [["Ba", "4f", 0.2451, 0.2451, 0], ["Ba", "8j", 0.265, 0.265, 0.1807], ["Zr", "8j", 0.2507, 0.2507, 0.4], ["S", "4e", 0, 0, 0.1129], ["S", "4e", 0, 0, 0.4189], ["S", "4g", 0.2039, 0.7961, 0], ["S", "8h", 0, 0.5, 0.0954], ["S", "8j", 0.2125, 0.2125, 0.3013]], "relaxed_in": "PBEsol", "starting_structure": "a measured one from the Crystallography Open Database", "before_relaxation": {"space_group": "P4_2/mnm", "cell": {"a": 7.057, "c": 25.371}, "sites": [["Ba", "4f", 0.2462, 0.2462, 0], ["Ba", "8j", 0.2605, 0.2605, 0.1815], ["Zr", "8j", 0.2503, 0.2503, 0.4002], ["S", "4e", 0, 0, 0.1089], ["S", "4e", 0, 0, 0.4159], ["S", "4g", 0.2141, 0.7859, 0], ["S", "8h", 0, 0.5, 0.0955], ["S", "8j", 0.2218, 0.2218, 0.302]]}}, "measured": ["Measured at 153 K: a = 7.057 Å and c = 25.371 Å (Hung et al., Acta Crystallographica C, 1997; COD 2006288). The relaxed volume is 1.4% smaller. In the measured cell, the relaxed fractional coordinates put every atom within 0.11 Å of its measured place."], "notes_on_the_results": {"notes": ["Relaxed Ba₃Zr₂S₇: space group P4_2/mnm, 48 atoms in the primitive cell, 25.96 Å³ per atom, 4.36 g/cm³", "Neighbours: Ba1 has 12 S at 3.18 to 3.90 Å [distorted BaS₁₂ cuboctahedron]. Ba2 has 9 S (7 at 3.07 to 3.42 and 2 at 3.93 Å). Zr has 6 S (3 at 2.50, 1 at 2.51 and 2 at 2.55 Å) [ZrS₆ octahedron]. S1 and S3 have 2 Zr at 2.51 to 2.55 Å (159 to 165° apart) and 4 Ba (2 at 3.14 to 3.18 and 2 at 3.74 to 3.90 Å). S2 and S4 have 2 Zr at 2.50 to 2.55 Å (159 to 175° apart) and 4 Ba at 3.26 to 3.45 Å. S5 has 1 Zr at 2.50 Å and 5 Ba (1 at 3.07, 2 at 3.19 and 2 at 3.93 Å). The shortest Ba–Zr distance is 3.98 Å.", "Formation energy: −1.943 eV per atom, from bcc Ba (space group Im-3m), hcp Zr (space group P6_3/mmc) and orthorhombic S₈ (space group Fddd).", "Magnetism: no moments survive from a start with parallel spins.", "Band gap (PBEsol): 0.71 eV, indirect, from M to Γ. The least direct gap is 0.82 eV, at Γ."]}, "run_times": {"this_calculation": ["The learned potential PET-MAD, first guess at the structure, which DFT may not use (48 atoms): 22 s on 4 vCPUs (AMD EPYC).", "VASP, PBEsol single point, 3 runs (48 atoms): from 5.3 min (9 k-points, spin-polarised, light settings) to 30 min (18 k-points) on 32 vCPUs (Intel Xeon), summing to 61 min.", "The learned potential PET-OMat, finite-difference Hessian to precondition DFT's relaxation (48 atoms): 13 s on 4 vCPUs (AMD EPYC).", "VASP, PBEsol relaxation (48 atoms, 16 k-points, 5 steps): 42 min on 32 vCPUs (AMD EPYC).", "VASP, PBEsol single point with band energies (48 atoms, 18 k-points, bands at 30 k-points): 24 min on 32 vCPUs (AMD EPYC).", "Together these used 68 vCPU-hours."]}}